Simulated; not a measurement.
{"formula": "Sb2Si3O9", "space_group": "P6_3/m", "property": "dielectric response", "method": {"name": "r²SCAN perturbation theory for the field, and r²SCAN+rVV10 finite displacements for the vibrations, at 0 K", "program": "dft", "known_error": "In our tests against measurements, in r²SCAN, electronic permittivities of main-group and closed-shell compounds were typically 4% too high (65 crystals), and static ones under 20 were 4% off (85, mostly measured at room temperature)."}, "notes": ["The indices and the reflectance, at normal incidence, hold well below the gap and above the vibrations, and the polarisability is by Clausius and Mossotti's relation. A single permittivity is a mean over directions, and the single index and the reflectance follow from the mean electronic permittivity. The principal indices are listed lowest first, and the birefringence is their spread.", "Tensors have x along a and y in the plane of a and b, and a Born tensor is that of the atom at its site's listed position, with a row for each direction of the field. An element's sites are numbered in the structure's order.", "The listed frequencies are harmonic, at Γ and transverse, with each degenerate set given once. Stability away from Γ wasn't calculated.", "The values leave out spin–orbit coupling.", "The remaining notes are on the crystal's structure and ground state.", "The gap in r²SCAN+rVV10 is typically 20 to 30% too narrow, by our tests."], "structure": {"cell": {"a": 6.879, "c": 9.147}, "sites": [["Sb", "4f", "1/3", "2/3", 0.0188], ["Si", "6h", 0.2799, 0.0753, 0.25], ["O", "6h", 0.0656, 0.8189, 0.25], ["O", "12i", 0.0995, 0.678, 0.6038]], "relaxed_in": "r²SCAN+rVV10", "starting_structure": "a calculated one from the Materials Project"}, "values": {"static_permittivity": 7.56, "electronic_permittivity": 3.23, "ionic_permittivity": 4.32, "refractive_index": 1.8, "principal_refractive_indices": [1.749, 1.822, 1.822], "birefringence": 0.073, "reflectance_below_the_gap": 0.081, "electronic_polarisability_Å3_per_formula_unit": 19.1, "static_permittivity_tensor": [[8.26, 0, 0], [0, 8.26, 0], [0, 0, 6.15]], "electronic_permittivity_tensor": [[3.32, 0, 0], [0, 3.32, 0], [0, 0, 3.06]], "born_charges_e": [{"site": "Sb", "mean": 3.74, "tensor": [[3.97, 0.03, 0], [-0.03, 3.97, 0], [0, 0, 3.29]]}, {"site": "Si", "mean": 3.52, "tensor": [[4.0, -0.14, 0], [0.29, 3.06, 0], [0, 0, 3.49]]}, {"site": "O1", "mean": -1.94, "tensor": [[-2.35, -0.7, 0], [-0.87, -2.26, 0], [0, 0, -1.22]]}, {"site": "O2", "mean": -2.04, "tensor": [[-2.38, 0.07, 1.12], [-0.04, -1.49, -0.47], [0.67, -0.54, -2.23]]}], "infrared_active_frequencies_cm-1": [146, 196, 258, 292, 374, 380, 432, 568, 749, 934, 989, 1049], "permittivity_that_each_adds": [0.08, 1.52, 0.58, 0.39, 0.28, 0.04, 0.36, 0.04, 0.28, 0.31, 0.29, 0.14], "other_optical_frequencies_cm-1": [82, 84, 88, 98, 124, 133, 157, 162, 166, 203, 205, 216, 227, 248, 275, 290, 318, 336, 345, 360, 369, 377, 446, 468, 487, 518, 519, 563, 570, 571, 654, 661, 760, 942, 945, 956, 996, 997, 1034, 1046, 1056, 1085], "highest_polar_longitudinal_frequency_cm-1": 1126}, "ground_state": {"method": "r²SCAN+rVV10", "program": "dft", "energy_above_hull_meV_per_atom": 0, "magnetic_order": "none"}, "notes_on_the_results": {"notes": ["Of the 4.32 that the ions add to the mean permittivity, 1.52 comes from the vibration at 196 cm⁻¹ (kinetic energy 40% O, 39% Sb and 21% Si), 0.58 from that at 258 cm⁻¹ (62% O and 34% Sb) and 0.39 from that at 292 cm⁻¹ (84% O and 13% Si). The polar vibrations' mean frequency, weighted by what each adds and taken over inverse squares, is 270 cm⁻¹. That leaves out those under 196 cm⁻¹, which together add only 0.08.", "The lowest optical vibration's kinetic energy is 58% Sb and 36% O, and the highest one's 61% O and 39% Si.", "The structure's symmetry forbids piezoelectricity."]}, "run_times": {"this_property": ["r²SCAN+rVV10 finite-difference Γ-point phonons with their ground state (28 atoms, 48 k-points): 1.7 min on 16 vCPUs (AMD EPYC).", "r²SCAN DFPT permittivity and Born charges with their ground state (28 atoms, 48 k-points, further k-points of its own for the field's response): 4 s on one H100 GPU.", "Together these used 28 vCPU-minutes and 4 s of an H100."]}}